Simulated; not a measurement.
{"formula": "ZrGa2", "space_group": "Imma", "property": "relaxed structure and formation energy", "method": {"name": "r²SCAN", "program": "dft", "known_error": "On alloys and other crystals with few anions or none in our tests, it missed measured formation enthalpies by 0.05 eV per atom and volumes by 1.5% on average. Its competing phases and elements may have used any of our builds. Put on one zero, their energies agreed within 0.13 meV per atom in nine of ten, but about one magnetic run in fifty ended in another state."}, "notes": ["A learned potential took the relaxation's first steps, and DFT finished it. No distortion of lower symmetry was looked for, except any that an order of spins or orbitals brings, so the crystal may be unstable against one.", "The hull is built from a list of measured and predicted phases of these elements, in the same method. Most of those were relaxed by a learned potential and then loosely by DFT, which in a few left the potential's cell as it was.", "In our tests the cohesive energies of 22 transition metals missed by 0.4 eV per atom on average, and a compound carries its elements' errors in proportion.", "The states at the Fermi level are averaged over about 0.1 eV.", "The formation energy is relative to ω-Zr (lower in r²SCAN than its usual form) and α-Ga."], "values": {"formation_energy_eV_per_atom": -0.642, "energy_above_hull_meV_per_atom": 0, "cohesive_energy_eV_per_atom": 4.43, "band_gap_eV": 0.0, "states_at_fermi_level_per_eV_per_atom": 0.15, "unenhanced_sommerfeld_coefficient_mJ_per_K2_per_mol_of_atoms": 0.35, "density_g_per_cm3": 7.33, "volume_Å3_per_atom": 17.42, "magnetic_order": "none", "dimensions_of_bonding": 3, "is_polar": false, "nearest_neighbours_Å": {"Ga–Ga": 2.51, "Zr–Ga": 2.89}, "neighbours": {"Zr": "10 Ga (4 at 2.89, 2 at 2.94 and 4 at 2.99 Å) and 4 Zr (2 at 3.45 and 2 at 3.50 Å)", "Ga": "4 Ga (2 at 2.51, 1 at 2.53 and 1 at 2.63 Å) and 5 Zr (2 at 2.89, 1 at 2.94 and 2 at 2.99 Å)"}, "lowest_mixture_of_other_formulas": [{"formula": "Zr3Ga5", "space_group": "Cmcm", "share_of_atoms": 0.667, "formation_energy_eV_per_atom": -0.673, "structure_is_from": "the Materials Project"}, {"formula": "ZrGa3", "space_group": "I4/mmm", "share_of_atoms": 0.333, "formation_energy_eV_per_atom": -0.521, "structure_is_from": "the Materials Project"}], "energy_above_that_mixture_meV_per_atom": -19}, "measured": ["Measured on ZrGa2 (Cmmm): volume 17.69 Å³/atom (diffraction)."], "structure": {"cell": {"a": 4, "b": 6.605, "c": 7.911}, "sites": [["Zr", "4e", 0, 0.25, 0.0723], ["Ga", "8h", 0, 0.0506, 0.6544]], "relaxed_in": "r²SCAN", "before_relaxation": {"source": "a calculated one from the Alexandria database", "space_group": "Imma", "cell": {"a": 4.029, "b": 6.635, "c": 7.993}, "sites": [["Zr", "4e", 0, 0.25, 0.0725], ["Ga", "8h", 0, 0.0503, 0.654]]}}, "notes_on_the_results": {"notes": ["Another structure of this formula, a measured one (COD 1522709) in space group Cmmm, lies 26 meV per atom above the crystal.", "The relaxed crystal is itself among the listed phases, one from our own calculations.", "No lower state came from starting with parallel spins.", "Its electrons could fill whole bands, but these overlap the next by at least 0.75 eV."]}, "run_times": {"relaxation_and_ground_state": ["The learned potential PET-MAD, first guess at the structure, which DFT may not use (6 atoms): 10 s on 4 vCPUs (AMD EPYC).", "r²SCAN single point, 5 runs (6 atoms): from 8 s (96 k-points, spin-polarised) to 15 s (1,008 k-points) on 4 vCPUs (AMD EPYC), summing to 55 s.", "r²SCAN relaxation (6 atoms, 360 k-points, 6 steps): 16 s on 4 vCPUs (AMD EPYC).", "r²SCAN single point with band energies, 2 runs (6 atoms, 500 k-points): 8 s (bands at 356 k-points) and 13 s (bands at 1,126 k-points) on 16 vCPUs (AMD EPYC).", "r²SCAN single point with band energies, 2 runs (6 atoms, 500 k-points): 8 s (bands at 37 k-points) and 10 s (bands at 30 k-points) on 4 vCPUs (AMD EPYC).", "Together these used 12 vCPU-minutes."]}}